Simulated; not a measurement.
{"formula": "BaIr2Cu", "space_group": "R3m", "property": "relaxed structure and formation energy", "method": {"name": "r²SCAN", "program": "dft", "known_error": "On alloys and other crystals with few anions or none in our tests, it missed measured formation enthalpies by 0.05 eV per atom and volumes by 1.5% on average. Its competing phases and elements may have used one too. Put on one zero, their energies agreed within 0.13 meV per atom in nine of ten, but about one magnetic run in fifty ended in another state."}, "notes": ["A learned potential took the relaxation's first steps, and DFT finished it. No distortion of lower symmetry was looked for, except any that an order of spins or orbitals brings, so the crystal may be unstable against one.", "The values with spin–orbit coupling rest on a further run, with no atom moved and the spins started along c. All the others leave it out.", "The hull is built from a list of measured and predicted phases of these elements, in the same method. Most of those were relaxed by a learned potential and then loosely by DFT, which in a few left the potential's cell as it was.", "In our tests the cohesive energies of 22 transition metals missed by 0.4 eV per atom on average, and a compound carries its elements' errors in proportion.", "The states at the Fermi level are averaged over about 0.1 eV.", "A label such as Ir1 counts that element's sites, in the structure's order.", "The formation energy is relative to bcc Ba, fcc Ir and fcc Cu.", "Our list of phases has no other structure of this formula, so none was compared.", "The magnetic orders were compared without spin–orbit coupling, which is strong on Ir, and can change which is lowest.", "r²SCAN can give a metal moments that are too large, or that the real one lacks, and can choose the wrong order."], "caution": "Some of these results are doubtful; see the notes after them.", "values": {"formation_energy_eV_per_atom": -0.228, "energy_above_hull_meV_per_atom": 44, "cohesive_energy_eV_per_atom": 5.27, "band_gap_eV": 0.0, "states_at_fermi_level_per_eV_per_atom": 0.49, "unenhanced_sommerfeld_coefficient_mJ_per_K2_per_mol_of_atoms": 1.15, "density_g_per_cm3": 10.6, "volume_Å3_per_atom": 22.93, "magnetic_order": "ferromagnetic", "kind_of_order_is_decided_in_this_method": false, "net_moment_μB_per_formula_unit": 0.99, "formation_energy_with_spin_orbit_eV_per_atom": -0.231, "band_gap_with_spin_orbit_eV": 0.0, "states_at_fermi_level_with_spin_orbit_per_eV_per_atom": 0.45, "dimensions_of_bonding": 3, "is_polar": true, "nearest_neighbours_Å": {"Ir–Ir": 2.52, "Ir–Cu": 2.56, "Ba–Cu": 3.03}, "neighbours": {"Ba": "4 Cu (1 at 3.03 and 3 at 3.56 Å) and 10 Ir (1 at 3.07 and 9 at 3.54 to 3.88 Å)", "Ir1": "3 Ir at 2.52 Å, 3 Cu at 2.58 Å and 4 Ba (1 at 3.07 and 3 at 3.54 Å)", "Ir2": "3 Ir at 2.52 Å, 3 Cu at 2.56 Å and 6 Ba (3 at 3.62 and 3 at 3.88 Å)", "Cu": "6 Ir (3 at 2.56 and 3 at 2.58 Å) and 4 Ba (1 at 3.03 and 3 at 3.56 Å)"}, "lowest_mixture_of_other_formulas": [{"formula": "BaIr2", "space_group": "P4_332", "share_of_atoms": 0.75, "formation_energy_eV_per_atom": -0.362, "structure_is_by_analogy": true}, {"formula": "Cu", "share_of_atoms": 0.25}], "energy_above_that_mixture_meV_per_atom": 44}, "structure": {"cell": {"a": 4.368, "c": 16.655}, "sites": [["Ba", "3a", 0, 0, 0], ["Ir", "3a", 0, 0, 0.1844], ["Ir", "3a", 0, 0, 0.5105], ["Cu", "3a", 0, 0, 0.8178]], "relaxed_in": "r²SCAN", "before_relaxation": {"source": "a calculated one from the Alexandria database", "space_group": "R3m", "cell": {"a": 4.395, "c": 16.797}, "sites": [["Ba", "3a", 0, 0, 0], ["Ir", "3a", 0, 0, 0.1871], ["Ir", "3a", 0, 0, 0.5134], ["Cu", "3a", 0, 0, 0.8155]]}}, "notes_on_the_results": {"notes": ["The magnetic order is undecided, since the lowest states are too close to rank with confidence."]}, "run_times": {"relaxation_and_ground_state": ["The learned potential PET-MAD, first guess at the structure, which DFT may not use (4 atoms): 11 s on 4 vCPUs (AMD EPYC).", "r²SCAN single point, 5 runs: from 7 s (4 atoms, 320 k-points, light settings) to 24 s (8 atoms, 256 k-points, spin-polarised, light settings) on 4 vCPUs (AMD EPYC), summing to 70 s.", "r²SCAN single point, 2 runs (spin-polarised): 25 s (8 atoms, 1,352 k-points) and 31 s (16 atoms, 80 k-points, light settings) on 16 vCPUs (AMD EPYC).", "r²SCAN relaxation (4 atoms, 500 k-points, spin-polarised, 6 steps): 24 s on 4 vCPUs (AMD EPYC).", "r²SCAN relaxation, 2 runs (4 atoms, spin-polarised, 6 steps): 45 s (2,704 k-points) and 75 s (2,560 k-points) on 16 vCPUs (AMD EPYC).", "r²SCAN single point, 4 runs (spin-polarised, light settings): from 40 s (4 atoms, 320 k-points) to 3.1 min (8 atoms, 160 k-points) on 4 vCPUs (AMD EPYC), summing to 7.4 min.", "r²SCAN single point, 3 runs (spin-polarised, light settings): from 42 s (8 atoms, 256 k-points) to 2.2 min (16 atoms, 128 k-points) on 16 vCPUs (AMD EPYC), summing to 3.6 min.", "r²SCAN single point with band energies (4 atoms, 2,704 k-points, bands at 264 k-points, spin-polarised): 41 s on 16 vCPUs (AMD EPYC).", "r²SCAN single point with density of states (4 atoms, 1,568 k-points, spin-polarised): 24 s on 16 vCPUs (AMD EPYC).", "r²SCAN+SOC single point with density of states (4 atoms, 1,568 k-points): 2.2 min on 16 vCPUs (AMD EPYC).", "Together these used 3.2 vCPU-hours."]}}